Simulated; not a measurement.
{"what": "The least recoil energy that knocks NH₃ off a surface, as in sputtering and in the ion step of plasma atomic layer etching", "surface": "β-Si₃N₄(0001) with 6.0 NH₂ and 6.0 NH per nm², then modified (added HF: 2 in the cell, or 1.3 per nm²)", "kick": "It's given to the group NH₃, led by its N, along the outward normal. All its atoms get the same velocity, whereas a real collision usually hits one. Of a recoil of the N alone, only 82% would be the motion of the group as a whole, so its threshold could be quite different.", "series": "Other records change the material, its ending, the modifier, its coverage, the kicked atoms or the angle.", "method": "Born–Oppenheimer molecular dynamics in plane-wave PAW DFT, with r²SCAN in VASP, a cutoff of 400 eV and no dipole correction. It has Γ alone, Gaussian smearing of 0.08 eV, whose free energy it follows, and the PAW files F, H, N and Si.", "search": "The kicked atoms are given one common velocity, and the rest start still, at 0 K. Velocity Verlet moves them on VASP's forces, with no thermostat and a time step that keeps each move under about 0.1 Å. As bonds stretch, the electrons are solved again from spin-polarised starts, and a lower state is taken. A trial near the threshold then goes back to about where that state became the lower. The energy that it still gains is added to the outward motion of the kicked atoms and their ligands. A trial ends once the leading atom has turned back, or has come clear, with whatever it carries, by 2.5 Å more than the covalent radii's sum and at least 4 Å, or by 0.8 Å less once it's over the whole slab and pulled by under 0.2 eV/Å. One that does neither in 1.6 ps or 700 steps, or that nears the slab's next image, counts as not leaving. One that is clear counts as leaving if it has energy to spare. That is its kinetic energy along the normal, less the binding that remains and the numerical drift of the total energy, of which a hot molecule, or one with atoms that weren't kicked, is charged only its rise's share. The binding comes from the slab and the fragment calculated apart, each neutral and as it stands. Kicks are tried until one that takes it off and one that doesn't lie within 6%. That assumes that a stronger kick never does less, which can fail where the atom runs into others or can take them with it. Where that seemed likely, a weaker kick was tried too.", "limits": "This is one site and one direction, and counts only the first flight. What leaves is taken to be neutral, and the electrons stay in their lowest state that was found. Their total spin is free to change, which a real flight may be too quick for, and would then cost more. There are no vibrations, which would spread the threshold, and no spin–orbit coupling, which would lower it for a heavy open-shell atom. It isn't the ion energy at which sputtering begins, since an ion passes on only part of its energy, and that has to be turned outwards.", "check_against_measurements": "Three thresholds in r²SCAN were checked against electron-beam damage. A threshold's largest part is the energy to free an atom, which was checked by 24 elements' cohesive energies, without zero-point or spin–orbit terms. In r²SCAN those are a mean of 0.36 eV (6%) off, and the differences between elements 0.51 eV (25%), of which 94% have the right sign. The three thresholds meet the marks that were set beforehand, and those differences miss theirs, of 20%. Neither check has a surface of this sort, so it's unchecked.", "slab": "F₂H₄₇N₆₉Si₄₅, over 150 Å². The slab was cut from the bulk crystal, with five atomic planes. Its lowest layers are held at the bulk's places, and their cut bonds are capped with H. Its top was annealed with the learned potential PET-MAD-S 1.6, and r²SCAN+rVV10 then chose among several forms. Of the surface before its modification: The crystal's own narrow channels run straight through the slab, to its held back. The modified layer is the lowest, in r²SCAN+rVV10 in our DFT code, of those that learned potentials proposed after 3,743 trial structures. A plasma leaves a layer that is less ordered, and often thicker. Its lattice is r²SCAN+rVV10's, from our DFT code. Its free atoms were relaxed in r²SCAN in VASP, to a largest force of 0.03 eV/Å.", "threshold_in_r²SCAN": {"eV": 0.433, "between_eV": [0.4253, 0.4487], "found": "where the spare energy vanishes, by interpolation", "the_N_leaves_just_above_it_as": "NH₃", "ratio_to_the_frozen_removal_energy": 0.99}, "the_kicked_atoms": {"about": "In r²SCAN, before the kick. Bonds are judged by distance, up to 1.25 times the covalent radii's sum, but none is counted between a compound's cations, and only one for an H on a non-metal. Bader's charges scatter by about 0.1 e between like atoms.", "kicked_mass_Da": 17.0, "depth_of_the_N_under_the_highest_atom_Å": 0.64, "bonds_to_the_rest_Å": "none", "bonds_within_the_group_Å": {"N–H": [1.02, 1.02, 1.02]}, "nearest_contact": "N–H, at 2.05 Å. With no bond by that rule, it may still be held by its charge or by hydrogen bonds.", "Bader_charges_e": {"the_kicked_N": -1.26, "the_whole_group": 0.04}, "the_slab's_gap_on_these_k_points_eV": 4.2}, "frozen_removal_energy": {"about": "The energy to take the kicked atoms far away with every atom frozen, theirs and the slab's, as single points on the r²SCAN structure. The slab and the free atoms are each neutral, and each the lowest that a few starting spins led to. The other methods start from r²SCAN's electronic states, and only rVV10 has long-range dispersion. Nothing relaxes, so it's more than a desorption energy.", "eV": {"r²SCAN": 0.43, "r²SCAN+rVV10": 0.54, "PBEsol": 0.44, "RPBE": 0.19, "HSE06": 0.35}, "the_methods": "agree that it costs energy", "spread_eV": 0.35, "spread_%_of_r²SCAN's": 80.9, "moments_in_r²SCAN_μB": {"free NH₃": 0, "the slab that is left": 0.0}}, "trials_in_r²SCAN": [{"kick_eV": 0.4253, "outcome": "NH₃ comes clear, but would fall back", "after_fs": 103, "steps_calculated": 69, "highest_rise_of_the_group's_centre_Å": 1.81, "binding_that_remains_eV": 0.12, "spare_eV": -0.01, "drift_of_the_total_energy_%_of_the_kick": 10.3}, {"kick_eV": 0.4487, "outcome": "NH₃ leaves", "after_fs": 96, "steps_calculated": 64, "highest_rise_of_the_group's_centre_Å": 1.77, "binding_that_remains_eV": 0.13, "spare_eV": 0.02, "drift_of_the_total_energy_%_of_the_kick": 9.9}, {"kick_eV": 0.5454, "outcome": "NH₃ leaves", "after_fs": 72, "steps_calculated": 48, "highest_rise_of_the_group's_centre_Å": 1.57, "binding_that_remains_eV": 0.15, "spare_eV": 0.11, "drift_of_the_total_energy_%_of_the_kick": 8.2}, {"kick_eV": 0.909, "outcome": "NH₃ leaves", "after_fs": 51, "steps_calculated": 34, "highest_rise_of_the_group's_centre_Å": 1.52, "kinetic_energy_along_the_normal_eV": 0.67, "binding_that_remains_eV": 0.15, "spare_eV": 0.48, "drift_of_the_total_energy_%_of_the_kick": 5.1}], "the_slowest_flight_that_left": {"about": "In r²SCAN, after the kick of 0.4487 eV. The rise, the kinetic energy and the pull are along the normal, for the centre of mass of the kicked atoms with any ligands that hung on them, less any that have broken away. Their moment is that within the PAW spheres, which hold only part of it.", "columns": ["fs", "rise_Å", "kinetic_energy_eV", "the_cell's_potential_energy_eV", "pull_back_eV_per_Å", "moment_μB"], "rows": [[23.8, 0.53, 0.39, 0.07, 0.2, 0.0], [49.3, 1.02, 0.29, 0.17, 0.18, 0.0], [79.3, 1.52, 0.21, 0.25, 0.1, 0.0]], "hardest_pull_eV_per_Å": 0.23, "at_a_rise_of_Å": 0.59, "as_NH₃_comes_clear": {"angle_from_the_normal_deg": 13, "kinetic_energy_of_its_sideways_motion_eV": 0.01, "kinetic_energy_of_its_rotation_and_vibration_eV": 0.01, "kinetic_energy_of_the_slab_eV": 0.0}}, "tests_of_the_method": {"The frozen removal energy in r²SCAN on a shifted 2×2 mesh": {"eV": 0.43, "difference_eV": 0.0, "difference_%": 0.0}}, "structure": {"about": "In Å, with atoms counted from 0.", "cell": [[13.158, 0.0, 0.0], [-6.579, 11.395, 0.0], [0.0, 0.0, 24.9]], "symbols": ["Si", "Si", "Si", "Si", "Si", "Si", "Si", "Si", "Si", "N", "N", "N", "N", "N", "N", "N", "N", "N", "N", "N", "N", "Si", "Si", "Si", "Si", "Si", "Si", "Si", "Si", "Si", "N", "N", "N", "N", "N", "N", "N", "N", "N", "N", "N", "N", "H", "H", "H", "H", "H", "H", "H", "H", "H", "H", "H", "H", "H", "H", "H", "H", "H", "H", "Si", "Si", "Si", "Si", "Si", "Si", "Si", "Si", "Si", "N", "N", "N", "N", "N", "N", "N", "N", "N", "N", "N", "N", "Si", "Si", "Si", "Si", "Si", "Si", "Si", "Si", "Si", "N", "N", "N", "N", "N", "N", "N", "N", "N", "N", "N", "N", "Si", "Si", "Si", "Si", "Si", "Si", "Si", "Si", "Si", "N", "N", "N", "N", "N", "N", "N", "N", "N", "N", "N", "N", "H", "H", "H", "H", "N", "N", "N", "H", "N", "N", "N", "H", "H", "N", "N", "N", "H", "H", "F", "H", "H", "H", "H", "H", "H", "H", "H", "H", "H", "H", "H", "H", "H", "H", "H", "H", "H", "H", "H", "F"], "positions": [[1.52, 2.207, 3.197], [1.52, 9.804, 3.197], [8.099, 6.006, 3.197], [3.908, 4.011, 3.197], [10.487, 0.212, 3.197], [-2.672, 7.809, 3.197], [1.152, 5.177, 3.197], [7.731, 1.378, 3.197], [7.731, 8.975, 3.197], [2.193, 3.798, 3.197], [8.772, 0.0, 3.197], [-4.386, 7.597, 3.197], [-0.203, 9.989, 3.197], [6.376, 6.19, 3.197], [-0.203, 2.392, 3.197], [4.609, 2.426, 3.197], [4.609, 10.023, 3.197], [-1.97, 6.225, 3.197], [-4.406, 10.375, 3.197], [2.173, 6.577, 3.197], [8.752, 2.779, 3.197], [5.059, 1.591, 4.649], [5.059, 9.188, 4.649], [-1.52, 5.39, 4.649], [-3.908, 11.183, 4.649], [2.672, 7.384, 4.649], [9.251, 3.586, 4.649], [-1.152, 10.017, 4.649], [5.427, 6.218, 4.649], [-1.152, 2.42, 4.649], [4.386, 0.0, 4.649], [4.386, 7.597, 4.649], [-2.193, 3.798, 4.649], [0.203, 5.205, 4.649], [6.782, 1.406, 4.649], [6.782, 9.003, 4.649], [1.97, 1.372, 4.649], [1.97, 8.969, 4.649], [8.549, 5.171, 4.649], [4.406, 4.818, 4.649], [10.985, 1.02, 4.649], [-2.173, 8.617, 4.649], [4.546, 1.866, 2.36], [4.546, 9.463, 2.36], [-2.033, 5.664, 2.36], [-3.89, 10.602, 2.359], [2.69, 6.803, 2.359], [9.268, 3.005, 2.359], [-0.657, 10.323, 2.36], [5.922, 6.525, 2.36], [-0.657, 2.727, 2.36], [1.971, 1.461, 2.0], [1.971, 9.058, 2.0], [8.55, 5.26, 2.0], [4.328, 4.775, 2.0], [10.907, 0.976, 2.0], [-2.251, 8.573, 2.0], [0.28, 5.159, 2.0], [6.859, 1.361, 2.0], [6.859, 8.958, 2.0], [1.505, 2.211, 6.104], [1.503, 9.804, 6.103], [8.09, 6.015, 6.088], [3.913, 3.997, 6.102], [10.493, 0.199, 6.105], [-2.661, 7.799, 6.108], [1.159, 5.19, 6.103], [7.738, 1.388, 6.103], [7.739, 8.991, 6.099], [2.193, 3.801, 6.121], [8.772, -0.002, 6.123], [-4.386, 7.604, 6.119], [-0.223, 9.98, 6.098], [6.361, 6.187, 6.101], [-0.221, 2.388, 6.097], [4.623, 2.414, 6.095], [4.62, 10.007, 6.097], [-1.96, 6.212, 6.097], [-4.404, 10.396, 6.097], [2.18, 6.594, 6.097], [8.756, 2.795, 6.096], [5.082, 1.586, 7.557], [5.071, 9.182, 7.561], [-1.503, 5.382, 7.558], [-3.909, 11.213, 7.552], [2.665, 7.401, 7.56], [9.247, 3.6, 7.558], [-1.168, 9.998, 7.565], [5.414, 6.196, 7.562], [-1.164, 2.402, 7.562], [4.388, 0.001, 7.651], [4.39, 7.59, 7.666], [-2.192, 3.795, 7.655], [0.217, 5.214, 7.558], [6.799, 1.41, 7.556], [6.793, 9.008, 7.556], [1.959, 1.389, 7.559], [1.957, 8.977, 7.558], [8.557, 5.191, 7.534], [4.404, 4.799, 7.56], [10.989, 0.997, 7.56], [-2.175, 8.595, 7.567], [1.538, 2.2, 9.038], [1.535, 9.811, 9.021], [8.131, 6.034, 8.963], [3.892, 4.017, 9.021], [10.476, 0.234, 9.032], [-2.673, 7.831, 9.058], [1.141, 5.161, 9.025], [7.722, 1.371, 9.026], [7.741, 8.972, 9.002], [2.188, 3.798, 9.181], [8.772, 0.005, 9.18], [-4.391, 7.604, 9.167], [-0.159, 10.011, 8.944], [6.439, 6.17, 8.946], [-0.157, 2.398, 8.942], [4.575, 2.455, 8.938], [4.561, 10.044, 8.95], [-2.016, 6.259, 8.93], [-4.427, 10.348, 8.926], [2.164, 6.528, 8.94], [8.716, 2.75, 8.933], [4.083, 9.418, 9.606], [-2.202, 5.648, 9.721], [9.357, 2.855, 9.718], [-0.489, 10.703, 9.622], [2.108, 1.416, 10.458], [2.105, 8.982, 10.429], [6.883, 6.656, 12.288], [7.369, 7.282, 12.929], [4.333, 4.903, 10.443], [10.926, 1.105, 10.449], [-2.225, 8.586, 10.513], [3.798, 4.647, 11.266], [10.448, 0.814, 11.294], [0.159, 5.115, 10.446], [6.727, 1.278, 10.434], [6.858, 9.101, 10.513], [-0.399, 5.929, 10.676], [7.226, 1.044, 11.285], [8.607, 5.203, 10.268], [5.317, 4.984, 10.669], [6.075, 2.038, 10.593], [4.169, 1.819, 9.628], [6.033, 9.695, 10.42], [10.243, 8.941, 11.168], [7.584, 6.007, 11.933], [7.791, 9.663, 11.385], [6.615, 8.225, 10.992], [6.227, 6.117, 12.849], [-0.526, 3.029, 9.654], [1.769, 8.038, 10.579], [2.91, 6.504, 9.638], [11.91, 1.266, 10.621], [2.05, 9.528, 11.282], [-3.771, 10.435, 9.701], [6.012, 6.639, 9.741], [2.241, 2.022, 11.258], [0.628, 4.759, 11.271], [1.838, 0.489, 10.764], [-1.313, 9.005, 10.622], [8.574, 10.057, 11.993]], "held_atoms": [0, 1, 2, 3, 4, 5, 6, 7, 8, 9, 10, 11, 12, 13, 14, 15, 16, 17, 18, 19, 20, 21, 22, 23, 24, 25, 26, 27, 28, 29, 30, 31, 32, 33, 34, 35, 36, 37, 38, 39, 40, 41, 42, 43, 44, 45, 46, 47, 48, 49, 50, 51, 52, 53, 54, 55, 56, 57, 58, 59], "kicked_atoms": [129, 130, 147, 150], "direction_of_the_kick": [0, 0, 1], "moves_of_over_0.2_Å_by_the_end_of_the_trial_at_0.4487_eV": {"N 129": [0.03, 0.12, 1.78], "H 130": [-0.17, 0.47, 1.18], "H 147": [0.16, 0.25, 1.85], "H 150": [0.47, 0.37, 2.17]}}, "run_times": ["r²SCAN relaxation in VASP (163 atoms): 546 s on 32 vCPUs (AMD EPYC).", "single point in VASP (r²SCAN), 8 runs (159 to 163 atoms): 66 to 383 s each on 32 vCPUs (AMD EPYC, Intel Xeon).", "single points of a free atom or molecule in VASP, in several spin states (r²SCAN), 5 runs (4 atoms): 29 to 49 s each on 16 vCPUs (AMD EPYC, Intel Xeon).", "a leg of a r²SCAN trajectory in VASP, 4 runs (163 atoms): 1,108 to 1,760 s each on 32 vCPUs (AMD EPYC, Intel Xeon).", "single points in VASP (r²SCAN, r²SCAN+rVV10, PBEsol, RPBE), 2 runs (159 to 163 atoms): 170 to 240 s each on 32 vCPUs (AMD EPYC).", "single points of a free atom or molecule in VASP, in several spin states (r²SCAN, r²SCAN+rVV10, PBEsol, RPBE) (4 atoms): 52 s on 16 vCPUs (Intel Xeon).", "r²SCAN single point in VASP, with Bader's charges by critic2 (163 atoms): 175 s on 32 vCPUs (AMD EPYC).", "single points in VASP (r²SCAN, HSE06), 2 runs (159 to 163 atoms): 667 to 718 s each on 32 vCPUs (AMD EPYC, Intel Xeon).", "single points of a free atom or molecule in VASP, in several spin states (r²SCAN, HSE06) (4 atoms): 68 s on 16 vCPUs (AMD EPYC)."]}